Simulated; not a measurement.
{"material": "amorphous Zr₄₁La₃₀Hf₂₁Sr₈ oxide", "family": "amorphous high-κ oxides", "design": {"base": "Zr", "second": "Hf", "second_percent": 21, "third": "Sr", "third_percent": 8, "fourth": "La", "fourth_percent": 30, "nitrogen": 0}, "nominal_atomic_percent": {"Hf": 7.58, "La": 10.83, "O": 63.9, "Sr": 2.89, "Zr": 14.8}, "method": "One cell of this glass, which learned potentials quenched from the melt and DFT then relaxed. One cell's values scatter about the glass's. Springs kept the hot anions from pairing. So fast a quench leaves more disorder than a real glass has, and the composition may really crystallise or unmix. VASP then calculated the cells in r²SCAN+rVV10 at one k-point, without spin. A cell counts as relaxed if no force is over 0.15 eV/Å. A learned potential proposes how the ions follow a strain or a field, and directions in which it slides are pinned. That can leave one cell's modulus a fifth too high. The moduli are Voigt's averages, an upper bound. Neighbours are counted within 1.32 times the cation's usual distance to its three nearest anions, and their means are over the cations. The mean bond length averages each kind of bond's median. The formation energy is from the elements' crystals and molecules, whose runs had their own cutoff and k-meshes, with no correction. The electrons' responses are plain r²SCAN's. The spectrum is of independent electrons on a finer mesh, with the empty bands raised by HSE06's shift. Tauc's line is fitted where α is 30,000 to 200,000 per cm, and no gap is given where it ends well below the cells' lowest transitions. The index is at 633 nm, from ε∞ in a finite field, with that spectrum's dispersion.", "check_against_measurements": {"summary": "Against measurements on dense films and bulk glasses of oxides and oxynitrides, this method's mean error, and its root-mean-square error in a change, were: density 1% low and 5% (45 cases); Young's modulus 18% low and 21% (29 cases); index 1% high and 3% (34 cases); dielectric constant κ 3% low and 37% (76 cases); Tauc gap 13% low and 23% (31 cases, and 1 with no value). Over amorphous materials of all sorts, they were 1% high and 2% for 50 bond lengths, and 1% high and 13% for 53 coordination numbers. No formation energy or thermal conductivity was compared.", "properties": {"density": {"bar": "met", "least_change_taken_as_resolved": "12%"}, "Young's modulus": {"bar": "missed, with an error in a change of 21% (23% among films), against a bar of 11% and 64% for predicting no change", "least_change_taken_as_resolved": "26%"}, "refractive index": {"bar": "missed, with an error in a change of 4.1% among films, against a bar of 3.5% and 19% for predicting no change", "least_change_taken_as_resolved": "7%"}, "dielectric constant κ": {"bar": "missed, with an error in a change of 37% (45% among films), against a bar of 15% and 90% for predicting no change", "least_change_taken_as_resolved": "57%"}, "Tauc gap": {"bar": "missed, with an error in a change of 23%, against a bar of 9% and 39% for predicting no change", "least_change_taken_as_resolved": "26%"}, "mean bond length": {"bar": "missed, with an error in a change of 2.7% among films, against a bar of 2% and 22% for predicting no change", "least_change_taken_as_resolved": "4%"}, "mean coordination number": {"bar": "missed, with an error in a change of 13% (15% among films), against a bar of 10% and 69% for predicting no change", "least_change_taken_as_resolved": "17%"}}}, "known_limit": "In the comparison with measurements, five of nine films with much La or Zr had a calculated κ of 1.6 to 1.8 times the measured one, though two of LaLuO₃ had a third too little. So a rise in κ that comes from adding either may not be real.", "atoms_in_the_cell": {"Hf": 8, "La": 12, "O": 66, "Sr": 2, "Zr": 15}, "density_g_per_cm3": 6.459, "youngs_modulus_gpa": 119.314, "mean_coordination": 6.703, "mean_bond_length_angstrom": 2.288, "formation_energy_ev_per_atom": -3.709, "bulk_modulus_gpa": 110.282, "shear_modulus_gpa": 45.205, "failures": [], "structure_from_the_learned_potential": {"cubic_cell_side_angstrom": 11.387, "positions_angstrom": {"Hf": [[5.526, 6.358, 11.154], [6.603, 9.191, 1.982], [8.161, 10.144, 5.978], [11.182, 8.987, 5.51], [8.742, 8.43, 11.15], [0.652, 1.878, 9.262], [8.993, 10.876, 8.98], [5.282, 6.538, 3.12]], "La": [[3.495, 0.781, 0.433], [10.793, 7.488, 2.35], [8.429, 6.773, 4.953], [3.937, 3.301, 3.257], [2.138, 6.495, 4.754], [7.329, 6.917, 8.31], [2.093, 2.906, 6.278], [7.915, 3.954, 2.243], [9.679, 0.199, 3.125], [0.378, 2.867, 1.588], [5.729, 9.907, 9.379], [2.79, 5.427, 8.937]], "O": [[4.8, 5.716, 7.594], [3.849, 10.052, 10.592], [10.079, 10.055, 10.436], [4.53, 1.497, 5.313], [6.877, 8.547, 6.423], [7.317, 11.217, 7.648], [1.293, 9.136, 10.624], [0.948, 4.728, 11.233], [4.85, 1.073, 8.758], [6.027, 5.395, 1.541], [10.238, 7.119, 0.018], [1.414, 3.379, 4.128], [8.944, 0.616, 5.354], [0.574, 5.257, 2.633], [4.484, 10.168, 7.158], [3.314, 0.973, 2.934], [3.915, 10.134, 4.159], [9.323, 9.369, 4.494], [1.715, 0.523, 10.332], [8.061, 9.023, 9.202], [1.383, 5.314, 6.609], [9.935, 10.315, 7.131], [10.536, 9.78, 1.649], [9.514, 5.813, 8.632], [1.125, 0.828, 7.559], [6.221, 5.14, 4.194], [2.073, 3.188, 8.732], [5.088, 7.882, 1.323], [7.476, 6.829, 10.763], [6.085, 2.862, 7.292], [3.337, 6.51, 11.156], [11.011, 2.72, 6.022], [6.335, 8.236, 3.765], [10.917, 1.34, 11.123], [7.168, 9.941, 0.136], [10.029, 1.222, 8.467], [7.929, 0.704, 10.26], [10.01, 2.808, 3.282], [0.974, 8.269, 6.944], [8.264, 8.144, 1.727], [5.598, 1.823, 11.271], [9.614, 7.814, 6.695], [11.137, 7.073, 4.737], [1.664, 7.475, 1.567], [8.521, 1.757, 1.214], [10.632, 3.44, 9.453], [4.291, 7.274, 4.969], [7.41, 5.399, 6.589], [9.571, 4.073, 0.406], [6.306, 10.867, 5.219], [10.017, 5.123, 5.979], [7.691, 3.367, 9.599], [5.051, 4.594, 10.126], [2.7, 3.401, 1.329], [1.293, 8.942, 4.035], [3.747, 4.284, 5.385], [0.586, 0.564, 2.178], [6.04, 2.045, 2.719], [0.318, 11.121, 4.945], [2.232, 10.183, 1.459], [0.639, 6.285, 9.076], [5.203, 10.921, 1.616], [7.384, 10.97, 2.708], [9.309, 5.429, 3.314], [5.28, 7.682, 9.588], [3.492, 5.688, 2.868]], "Sr": [[2.13, 10.087, 8.489], [8.938, 3.602, 7.454]], "Zr": [[11.057, 6.452, 7.261], [5.063, 9.051, 5.496], [5.809, 2.855, 9.503], [0.295, 10.673, 0.291], [2.856, 8.574, 0.276], [6.948, 0.6, 0.798], [1.95, 10.76, 3.39], [9.206, 2.411, 10.638], [10.881, 4.261, 4.35], [5.281, 0.364, 3.578], [10.62, 5.416, 10.331], [2.149, 5.513, 1.236], [10.718, 0.811, 6.421], [5.557, 4.621, 6.237], [5.527, 0.779, 6.894]]}}, "structure_relaxed_by_dft": {"cubic_cell_side_angstrom": 11.355, "positions_angstrom": {"Hf": [[5.637, 6.385, 11.15], [6.639, 9.145, 2.014], [8.084, 10.217, 5.924], [11.07, 9.0, 5.525], [8.888, 8.584, 11.215], [0.662, 1.85, 9.215], [8.998, 10.901, 8.91], [5.316, 6.498, 3.125]], "La": [[3.517, 0.756, 0.394], [10.722, 7.439, 2.365], [8.332, 6.772, 4.94], [3.949, 3.265, 3.193], [2.117, 6.676, 4.671], [7.521, 7.003, 8.362], [2.102, 2.91, 6.191], [7.944, 3.95, 2.297], [9.621, 0.246, 3.108], [0.424, 2.83, 1.691], [5.743, 9.872, 9.34], [2.789, 5.323, 9.173]], "O": [[4.375, 5.51, 7.579], [3.888, 10.009, 10.59], [10.243, 10.06, 10.206], [4.42, 1.474, 5.286], [6.87, 8.605, 6.467], [7.297, 11.253, 7.627], [1.36, 9.038, 10.588], [0.965, 4.807, 11.225], [4.834, 1.066, 8.762], [6.067, 5.371, 1.57], [10.272, 7.125, 11.335], [1.405, 3.034, 3.991], [8.888, 0.704, 5.333], [0.674, 5.249, 2.782], [4.451, 10.145, 7.168], [3.298, 0.928, 2.847], [3.834, 10.045, 4.183], [9.248, 9.37, 4.486], [1.716, 0.456, 10.265], [8.095, 9.099, 9.274], [1.058, 5.161, 6.053], [9.898, 10.306, 7.046], [10.252, 9.699, 1.356], [9.494, 5.726, 8.578], [1.127, 0.806, 7.503], [6.276, 5.11, 4.197], [2.086, 3.138, 8.706], [5.127, 7.854, 1.357], [7.548, 6.907, 10.798], [6.01, 2.886, 7.245], [3.399, 6.496, 11.224], [10.966, 2.771, 6.048], [6.311, 8.22, 3.811], [10.935, 1.338, 11.096], [7.216, 9.935, 0.206], [10.015, 1.264, 8.401], [7.988, 0.676, 10.286], [10.006, 2.836, 3.326], [1.021, 8.175, 6.804], [8.267, 8.059, 1.797], [5.608, 1.8, 11.232], [9.567, 7.792, 6.76], [10.962, 7.091, 4.751], [1.68, 7.469, 1.645], [8.536, 1.746, 1.269], [10.635, 3.417, 9.454], [4.367, 7.17, 5.069], [7.225, 5.494, 6.67], [9.551, 4.096, 0.411], [6.23, 10.867, 5.222], [9.77, 5.099, 5.928], [7.69, 3.291, 9.562], [5.15, 4.618, 10.153], [2.706, 3.41, 1.267], [1.123, 8.929, 3.935], [3.713, 4.258, 5.237], [0.496, 0.453, 2.142], [6.02, 1.994, 2.715], [0.306, 11.109, 4.92], [2.214, 10.155, 1.456], [0.652, 6.131, 8.887], [5.202, 10.847, 1.61], [7.348, 10.938, 2.765], [9.328, 5.462, 3.287], [5.337, 7.63, 9.527], [3.522, 5.703, 2.876]], "Sr": [[2.132, 10.014, 8.442], [8.798, 3.553, 7.398]], "Zr": [[10.98, 6.363, 7.125], [5.047, 9.004, 5.531], [5.796, 2.858, 9.468], [0.332, 10.633, 0.236], [2.901, 8.556, 0.332], [6.945, 0.603, 0.83], [1.913, 10.748, 3.401], [9.224, 2.411, 10.645], [10.906, 4.312, 4.427], [5.226, 0.33, 3.557], [10.598, 5.402, 10.285], [2.166, 5.527, 1.29], [10.698, 0.856, 6.382], [5.432, 4.675, 6.232], [5.453, 0.802, 6.877]]}}, "run_times": ["melt and quench on the learned potential PET-MAD-S 1.6 (with VASP's single points, to correct its pressure), 6 runs (97 to 103 atoms): 5,021 to 14,292 s each on 4 vCPUs (AMD EPYC).", "r²SCAN+rVV10 relaxation in VASP, 6 runs (97 to 103 atoms): 516 to 1,241 s each on 16 vCPUs (AMD EPYC, Intel Xeon).", "r²SCAN response to a field in VASP, 4 runs (100 to 102 atoms): 1,589 to 3,477 s each on 16 vCPUs (AMD EPYC, Intel Xeon).", "r²SCAN+rVV10 force constants in VASP, 4 runs (100 to 102 atoms): 981 to 1,672 s each on 16 vCPUs (AMD EPYC, Intel Xeon).", "r²SCAN+rVV10 elastic constants in VASP, 6 runs (97 to 103 atoms): 1,091 to 3,600 s each on 16 vCPUs (AMD EPYC, Intel Xeon).", "HSE06 levels in VASP, 4 runs (100 to 102 atoms): 513 to 661 s each on 16 vCPUs (AMD EPYC, Intel Xeon).", "r²SCAN optical spectrum in VASP, 4 runs (100 to 102 atoms): 1,213 to 1,770 s each on 16 vCPUs (AMD EPYC, Intel Xeon)."]}